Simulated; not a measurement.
{"series": "Ions by the loss of L from GaCl2L (L neutral), in the gas", "what_changes": "the ligand L", "about": "These values are gathered from the members' own records, and the series may have further members that aren't given here. A pair of members is compared in the methods that have both. The methods disagree on it if two put it in opposite orders, each by more than any stated margin, and it's otherwise too close to tell if one is within that margin. Signs are counted likewise. A percentage is null where the mean size is within the margin. Agreement between methods doesn't show that they're right.", "quantities": [{"quantity": "the threshold at 0 K of dissociative ionisation, in eV", "methods_and_checks": ["A threshold is the least energy that an electron has to bring for the parts at rest, with no barrier or resonance calculated, and a negative one means that the step gives out energy. Single points in PySCF, in a triple-zeta basis with diffuse functions (quadruple zeta for CCSD(T)), on ωB97X-D3(BJ) structures, with a shared spin–orbit shift and, unless the value is vertical, zero-point energy. A member may never have been made. Each ion has the lowest form that any start reached. Other isomers weren't searched for, and may lie lower. The check that follows covers only the members that are marked as within it. On 16 measured thresholds of dissociative ionisation (of halomethanes, three hydrides and three carbonyls), ωB97M-V is off by a mean of 0.25 eV (2.1%), which passes the limit of 3% that was set beforehand, as do its trends."], "members": [{"member": "e⁻ + GaCl2(PH3) → GaCl2⁺ + PH3 + 2 e⁻ (L = PH3, phosphine)", "ωB97M-V": 8.53, "PBE0-D3(BJ)": 8.69, "r²SCAN-D4": 8.79, "B2GP-PLYP-D3(BJ)": 8.61, "CCSD(T)": 8.55}, {"member": "e⁻ + GaCl2(AsH3) → GaCl2⁺ + AsH3 + 2 e⁻ (L = AsH3, arsine)", "ωB97M-V": 8.44, "PBE0-D3(BJ)": 8.58, "r²SCAN-D4": 8.66, "B2GP-PLYP-D3(BJ)": 8.52, "CCSD(T)": 8.45}, {"member": "e⁻ + GaCl2(NH3) → GaCl2⁺ + NH3 + 2 e⁻ (L = NH3, ammine)", "ωB97M-V": 9.04, "PBE0-D3(BJ)": 9.11, "r²SCAN-D4": 9.24, "B2GP-PLYP-D3(BJ)": 9.04, "CCSD(T)": 9.06}, {"member": "e⁻ + GaCl2(NMe3) → GaCl2⁺ + NMe3 + 2 e⁻ (L = NMe3, trimethylamine)", "ωB97M-V": 9.33, "PBE0-D3(BJ)": 9.37, "r²SCAN-D4": 9.51, "B2GP-PLYP-D3(BJ)": 9.4, "CCSD(T)": 9.44}, {"member": "e⁻ + GaCl2(OH2) → GaCl2⁺ + H2O + 2 e⁻ (L = OH2, aqua)", "ωB97M-V": 8.72, "PBE0-D3(BJ)": 8.75, "r²SCAN-D4": 8.9, "B2GP-PLYP-D3(BJ)": 8.68, "CCSD(T)": 8.7}], "agreement": {"margin": 0.05, "all methods": {"on_each_member's_sign": {"agree": 5, "disagree": 0}, "on_each_pair's_order": {"agree": 10, "disagree": 0}}, "PBE0-D3(BJ) against ωB97M-V": {"on_each_member's_sign": {"agree": 5, "disagree": 0}, "on_each_pair's_order": {"agree": 10, "disagree": 0}, "mean_difference": 0.088, "mean_absolute_difference_as_percent_of_the_mean_size": 1.0, "mean_absolute_difference_in_changes_between_members_as_percent_of_their_mean_size": 15.7}, "r²SCAN-D4 against ωB97M-V": {"on_each_member's_sign": {"agree": 5, "disagree": 0}, "on_each_pair's_order": {"agree": 10, "disagree": 0}, "mean_difference": 0.208, "mean_absolute_difference_as_percent_of_the_mean_size": 2.4, "mean_absolute_difference_in_changes_between_members_as_percent_of_their_mean_size": 8.7}, "B2GP-PLYP-D3(BJ) against ωB97M-V": {"on_each_member's_sign": {"agree": 5, "disagree": 0}, "on_each_pair's_order": {"agree": 10, "disagree": 0}, "mean_difference": 0.038, "mean_absolute_difference_as_percent_of_the_mean_size": 0.6, "mean_absolute_difference_in_changes_between_members_as_percent_of_their_mean_size": 14.0}, "CCSD(T) against ωB97M-V": {"on_each_member's_sign": {"agree": 5, "disagree": 0}, "on_each_pair's_order": {"agree": 10, "disagree": 0}, "mean_difference": 0.028, "mean_absolute_difference_as_percent_of_the_mean_size": 0.4, "mean_absolute_difference_in_changes_between_members_as_percent_of_their_mean_size": 11.8}}}, {"quantity": "the threshold at 0 K of dissociative attachment, with the electron on what remains, in eV", "methods_and_checks": ["A threshold is the least energy that an electron has to bring for the parts at rest, with no barrier or resonance calculated, and a negative one means that the step gives out energy. Single points in PySCF, in a triple-zeta basis with diffuse functions (quadruple zeta for CCSD(T)), on ωB97X-D3(BJ) structures, with a shared spin–orbit shift and, unless the value is vertical, zero-point energy. A member may never have been made. Each ion has the lowest form that any start reached. Other isomers weren't searched for, and may lie lower. Thresholds of attachment aren't checked against measurements."], "members": [{"member": "e⁻ + GaCl2(PH3) → GaCl2⁻ + PH3 (L = PH3, phosphine)", "ωB97M-V": -2.71, "PBE0-D3(BJ)": -2.47, "r²SCAN-D4": -2.43, "B2GP-PLYP-D3(BJ)": -2.53, "CCSD(T)": -2.66}, {"member": "e⁻ + GaCl2(AsH3) → GaCl2⁻ + AsH3 (L = AsH3, arsine)", "ωB97M-V": -2.8, "PBE0-D3(BJ)": -2.57, "r²SCAN-D4": -2.55, "B2GP-PLYP-D3(BJ)": -2.62, "CCSD(T)": -2.77}, {"member": "e⁻ + GaCl2(NH3) → GaCl2⁻ + NH3 (L = NH3, ammine)", "ωB97M-V": -2.2, "PBE0-D3(BJ)": -2.04, "r²SCAN-D4": -1.97, "B2GP-PLYP-D3(BJ)": -2.1, "CCSD(T)": -2.16}, {"member": "e⁻ + GaCl2(NMe3) → GaCl2⁻ + NMe3 (L = NMe3, trimethylamine)", "ωB97M-V": -1.9, "PBE0-D3(BJ)": -1.79, "r²SCAN-D4": -1.7, "B2GP-PLYP-D3(BJ)": -1.74, "CCSD(T)": -1.78}, {"member": "e⁻ + GaCl2(OH2) → GaCl2⁻ + H2O (L = OH2, aqua)", "ωB97M-V": -2.52, "PBE0-D3(BJ)": -2.4, "r²SCAN-D4": -2.31, "B2GP-PLYP-D3(BJ)": -2.46, "CCSD(T)": -2.52}], "agreement": {"margin": 0.05, "all methods": {"on_each_member's_sign": {"agree": 5, "disagree": 0}, "on_each_pair's_order": {"agree": 10, "disagree": 0}}, "PBE0-D3(BJ) against ωB97M-V": {"on_each_member's_sign": {"agree": 5, "disagree": 0}, "on_each_pair's_order": {"agree": 10, "disagree": 0}, "mean_difference": 0.172, "mean_absolute_difference_as_percent_of_the_mean_size": 7.1, "mean_absolute_difference_in_changes_between_members_as_percent_of_their_mean_size": 16.0}, "r²SCAN-D4 against ωB97M-V": {"on_each_member's_sign": {"agree": 5, "disagree": 0}, "on_each_pair's_order": {"agree": 10, "disagree": 0}, "mean_difference": 0.234, "mean_absolute_difference_as_percent_of_the_mean_size": 9.6, "mean_absolute_difference_in_changes_between_members_as_percent_of_their_mean_size": 8.7}, "B2GP-PLYP-D3(BJ) against ωB97M-V": {"on_each_member's_sign": {"agree": 5, "disagree": 0}, "on_each_pair's_order": {"agree": 10, "disagree": 0}, "mean_difference": 0.136, "mean_absolute_difference_as_percent_of_the_mean_size": 5.6, "mean_absolute_difference_in_changes_between_members_as_percent_of_their_mean_size": 13.9}, "CCSD(T) against ωB97M-V": {"on_each_member's_sign": {"agree": 5, "disagree": 0}, "on_each_pair's_order": {"agree": 10, "disagree": 0}, "mean_difference": 0.048, "mean_absolute_difference_as_percent_of_the_mean_size": 2.0, "mean_absolute_difference_in_changes_between_members_as_percent_of_their_mean_size": 11.3}}}]}